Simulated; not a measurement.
{"formula": "TiFe", "space_group": "Pm-3m", "property": "the elastic constants, and the bulk, shear and Young's moduli", "method": {"name": "small strains, starting from the crystal as relaxed in RPBE", "program": "our DFT code", "run_in": "RPBE", "as_run": ["Our DFT code strained the relaxed crystal, in RPBE."], "in_general": "The cell is strained slightly along each independent direction, its atoms are relaxed, and the elastic constants are read from the stresses, in the ground state's own method and magnetic order. The moduli are Hill's means for a dense polycrystal at 0 K. They say how a perfect crystal gives at first, and nothing of when it yields or breaks. Our DFT code, VASP or ABINIT gives the forces and stresses, and our own scripts fit the constants to them. Outside our DFT code they also relax the atoms, and they correct VASP's stress for its cutoff."}, "notes": ["Our DFT code strained the relaxed crystal, in RPBE."], "values": {"bulk_modulus_in_GPa": 181, "shear_modulus_in_GPa": 96, "Young's_modulus_in_GPa": 246}, "structure": {"cell": {"a": 2.978}, "sites": [["Ti", "1a", 0, 0, 0], ["Fe", "1b", 0.5, 0.5, 0.5]], "relaxed_in": "RPBE", "starting_structure": "a measured one from the Crystallography Open Database"}, "notes_on_the_results": {"notes": ["Elastic constants in GPa (atoms relaxed under strains of about 2%): C₁₁ = 367, C₁₂ = 88.6, C₄₄ = 75.1.", "A polycrystal, by Hill's mean: bulk modulus 181 GPa, shear modulus 96.3 GPa, Young's modulus 246 GPa, Poisson's ratio 0.27."]}, "run_times": {"this_calculation": ["Our DFT code, RPBE relaxation in a fixed cell for the elastic constants, 2 runs (2 atoms, 27×27×27 k-mesh, 1 step): 11 to 16 s each on 16 vCPUs (Intel Xeon)."]}}